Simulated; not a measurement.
{"formula": "Rb2CuRhF6", "space_group": "Fm-3m", "property": "orbital make-up of the electronic states", "method": {"name": "r²SCAN, with Löwdin's projections of the states", "program": "our DFT code", "known_error": "In our tests on 61 crystals, our DFT code and VASP agreed within 0.05 eV on a centre and 1 point on a share nine times in ten, but another choice of orbitals often changes a share by 10 to 60% of itself, and typically moves a centre by 0.1 eV, or by 0.3 for an early metal's d and 0.7 for a metal's p."}, "notes": ["Our DFT code projects the states on free atoms' orbitals, made orthogonal by Löwdin's method, and our own script averages over energy, so counts and shares are approximate.", "A shell's centre is the mean energy of the middle 80% of its filled states, over all its element's atoms, and its marks are the means around their 10% and 90% points. Its count includes its share of the bonds, so a formally empty shell has one too.", "What a shell has below the lowest energy that is counted, as in the 2s bands of N, O and F, is left out, so its count can be short.", "Energies are from the valence-band top, and states are counted down to −12 eV, or −17 for Rb 4p. A shell may have gaps between its marks, so its centre is a mean and needn't be a level. Weight in a distant band can pull a mark far out, and the centre too.", "The shares of the highest filled and the lowest empty state are means over any states that are degenerate with them. Those within 0.3 eV can differ, since a flatter band nearby can outweigh that state.", "The rest of the states lies in shells that aren't named, such as most elements' outer s, or in no orbital, as between the atoms. Most metals' empty p shells aren't projected on, so their neighbours' counts and shares take in part of that weight.", "These states are calculated without spin–orbit coupling, which would split Rb 4p.", "The remaining notes are on the crystal's structure and ground state.", "r²SCAN puts Cu's and Ag's filled d levels too high, so such a compound's gap is typically 1 to 2 eV too narrow, and can close."], "structure": {"cell": {"a": 8.309}, "sites": [["Rb", "8c", 0.25, 0.25, 0.25], ["Cu", "4a", 0, 0, 0], ["Rh", "4b", 0.5, 0.5, 0.5], ["F", "24e", 0.254, 0, 0]], "relaxed_in": "r²SCAN", "starting_structure": "a calculated one from the Alexandria database"}, "values": {"filled_shells": {"Rb 4p": {"electrons_per_atom": 6.0, "centre_eV": -10.3, "lower_mark_eV": -10.5, "upper_mark_eV": -9.6}, "Cu 3d": {"electrons_per_atom": 9.6, "centre_eV": -0.64, "lower_mark_eV": -2.4, "upper_mark_eV": -0.2}, "Rh 4d": {"electrons_per_atom": 7.3, "centre_eV": -2.41, "lower_mark_eV": -6.8, "upper_mark_eV": -0.8}, "F 2p": {"electrons_per_atom": 5.7, "centre_eV": -5.37, "lower_mark_eV": -7.0, "upper_mark_eV": -3.9}}, "shares_within_0.3_eV_of_the_valence_band_top_percent": {"Cu 3d": 84, "F 2p": 8, "Rh 4d": 6, "the rest": 3}, "shares_within_0.3_eV_of_the_conduction_band_bottom_percent": {"Rh 4d": 65, "F 2p": 17, "Cu 3d": 5, "the rest": 13}, "shares_of_the_highest_filled_state_percent": {"Cu 3d": 87, "F 2p": 11, "the rest": 2}, "shares_of_the_lowest_empty_state_percent": {"Rh 4d": 63, "F 2p": 13, "Cu 3d": 7, "the rest": 17}}, "ground_state": {"method": "r²SCAN", "program": "our DFT code", "energy_above_hull_meV_per_atom": 39, "magnetic_order": "none"}, "notes_on_the_results": {"notes": ["The highest energy at which Rb 4p holds most of the states is −10.04 eV, and the next band begins 2.25 eV above that."]}, "run_times": {"this_property": ["Our DFT code, r²SCAN single point with density of states (10 atoms, 6×6×6 k-mesh, 12×12×12 k-mesh for the density of states): 8 s on 16 vCPUs (Intel Xeon)."]}}